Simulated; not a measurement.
{"formula": "AuSbTe", "space_group": "P3m1", "property": "band gap", "method": {"name": "HSE06, without phonons or spin–orbit coupling, but for the values that name the coupling", "program": "dft", "known_error": "In our tests HSE06 closed several narrow gaps, of up to 0.3 eV, and an optical one of 0.75 eV. A zero can also be false where the real crystal has a lower symmetry."}, "notes": ["The calculation keeps the crystal's symmetry, so it could miss a gap that needs orbitals or charges to order, or atoms to pair."], "structure": {"cell": {"a": 4.128, "c": 5.131}, "sites": [["Au", "1a", 0, 0, 0], ["Sb", "1b", "1/3", "2/3", 0.2816], ["Te", "1c", "2/3", "1/3", 0.6923]], "relaxed_in": "r²SCAN+rVV10", "starting_structure": "a calculated one from the Alexandria database"}, "values": {"band_gap_eV": 0.0, "band_gap_with_spin_orbit_eV": 0.0}, "ground_state": {"method": "r²SCAN+rVV10", "program": "dft", "energy_above_hull_meV_per_atom": 35, "band_gap_eV": 0.0, "band_gap_with_spin_orbit_eV": 0.0, "magnetic_order": "none"}, "notes_on_the_results": {"notes": ["When HSE06 is made self-consistent with spin–orbit coupling, there is still no gap.", "The remaining notes are on the crystal's structure and ground state.", "The crystal lies 35 meV per atom above another structure of this formula, one from OQMD in space group C2/c."]}, "run_times": {"this_property": ["HSE06 single point with band energies (3 atoms, 243 k-points, bands at 10 k-points): 22 s on 16 vCPUs (Intel Xeon).", "r²SCAN+SOC single point with band energies (3 atoms, 448 k-points, with a search for the band edges over many further k-points): 63 s on 4 vCPUs (Intel Xeon).", "HSE06+SOC single point with band energies (3 atoms, 243 k-points, bands at 4 k-points): 3.4 min on 16 vCPUs (Intel Xeon).", "r²SCAN single point, 2 runs (3 atoms): 7 s (144 k-points) and 38 s (3,328 k-points) on 4 vCPUs (Intel Xeon).", "r²SCAN single point with band energies (3 atoms, 800 k-points, bands at 330 k-points): 27 s on 4 vCPUs (Intel Xeon).", "Together these used 69 vCPU-minutes."]}}